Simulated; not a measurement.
{"reaction": "[TaO(OH)₃(H₂O)₂] + C₉H₇NO ⇌ [Ta(C₉H₆NO)(OH)₄] + 2 H₂O", "what": "Exchange of hydroxide, oxide or water for C₉H₇NO, to give Ta(V) with 1 × 8-hydroxyquinolinate, at a net charge of 0", "ligand": {"name": "8-hydroxyquinolinate", "as_a_neutral_molecule": "C₉H₇NO", "SMILES_without_its_movable_protons,_and_with_its_donors_numbered": "[O-:1]c1cccc2ccc[n:2]c12"}, "about": "An equilibrium in water at 25 °C and infinite dilution, of the sort that decides what wet etches, cleans and polishes dissolve and keep in solution. A complex here has one central atom, and is given in its lowest form found, with whatever number of bound waters that has. Ions and ligands are crossed to fill series, so many of these species would really precipitate, polymerise or react further, or form too slowly to be seen, and none of that is considered.", "series": ["Exchange of hydroxide, oxide or water for C₉H₇NO, to give M(V) with 1 × 8-hydroxyquinolinate, at a net charge of 0", "Exchange of hydroxide, oxide or water for L, with a charge of 0, to give Ta(V) with 1 × L, at a net charge of 0", "Exchange of hydroxide, oxide or water for C₉H₇NO, to give Ta(V) with n × 8-hydroxyquinolinate, at a net charge of 0", "Exchange of hydroxide, oxide or water for C₉H₇NO, to give Ta(V) with 1 × 8-hydroxyquinolinate, at a net charge of q"], "method": {"solvent": "There are two models of the water, both inside a continuum. The fuller one gives each solute 12 explicit outer waters, beyond any that are bound to its centre. The other has no outer waters. The continuum has no hydrogen bonds, and hydrates small or highly charged ions too weakly, so without outer waters a reaction that neutralises charge is often too favourable by many powers of ten.", "structures": "The learned potential OrbMol-v2, with a cheap continuum and corrections from DFT, searched the number of bound waters, the donors, the protons' places, the shape and the conformation. The lowest forms were then relaxed in B3LYP-D4 by PySCF, in C-PCM water with SMD's radii, with def2-SVP on H to F, def2-TZVP on heavier atoms (less the main groups' f functions), and diffuse functions on N, chalcogens and halogens. They were ranked by their free energy in ωB97M-V, the main method, less 8 kJ/mol for each bound water, which is our estimate of its gain from outer waters. The lowest was given outer waters, as were any close second and any likely form with one or two more bound waters, which may last only among outer ones. The lowest of those was then taken, by that method and the potential's vibrations, or by DFT's own where those were in doubt. It's used in every method. The model with no outer waters uses the form from which that cluster was begun, which needn't be its own lowest. Except under its clusters, a species is described below as it is with no outer waters.", "outer_waters": "The learned potential searched about 250 arrangements of the outer waters on that form, and B3LYP-D4 relaxed the whole of the likeliest cluster in which the solute keeps its protons and ligands. Its vibrations are from one-sided differences of DFT's forces, less the potential's estimate of their anharmonic error. A solute X has the chemical potential of X(H₂O)₁₂, less that of (H₂O)₁₂ at a twelfth of the liquid's concentration. One minimum so stands for the liquid's many arrangements. Bound waters may come off as it relaxes, which leaves more than 12 outer ones, and those further ones are subtracted at water's own chemical potential. The solute's conformation isn't searched again among the waters, so it may keep an inner hydrogen bond that they would really open. A free ligand, or an ion with only water's ligands, usually has the mean of two or three independent searches. Any CCSD(T) value with outer waters is ωB97M-V's, plus what CCSD(T) changes in the reaction without them, in which each proton is for this counted as H₃O⁺ less H₂O. There is none if a species has another form among the waters.", "free_energies": "All methods share the terms for nuclear motion: a rigid rotor with B3LYP-D4's unscaled harmonic vibrations, from differences of its forces, with Grimme's free-rotor entropy for modes under about 100 cm⁻¹. Small imaginary wavenumbers, which waters' nearly free turns often give, count as real. The terms include the spin's multiplicity and the symmetry number, which for a complex and its clusters is that of its donors on the nearest ideal polyhedron, halved if it's chiral and its ligand isn't. A linear complex has the whole molecule's, if that is larger. Other forms, conformers and orbital degeneracy aren't counted. Solutes are at 1 mol/L, and water is the pure liquid.", "stand_ins": "So it searched again, with a closed-shell element standing in for the centre, for the outer waters of [TaO(OH)₃(H₂O)₂], and for the outer waters of [Ta(C₉H₆NO)(OH)₄]. DFT relaxed both results with the real element, and the second was taken if it was clearly lower or a new form.", "energies": "Final energies are single points by PySCF, in the def2-TZVPD basis with density fitting, in SMD's continuum of water at 25 °C, with SMD18's radii for Br and I and at least 2 Å for each metal. Elements past Kr have def2's scalar-relativistic core potentials, and there is no other relativity, no spin–orbit coupling and no counterpoise correction. The second continuum is C-PCM, with 1.2 times the van der Waals radii (1.32 Å for H, and at least 2.4 Å for metals) and no surface tensions. The values in a vacuum are on the same structures. There most ions with two or more negative charges don't bind their last electrons, which only the basis holds in.", "water": "With outer waters, a water molecule's chemical potential is the step from (H₂O)₁₂ to (H₂O)₁₃, by the means of about 16 searches of each. Without them, it's that of one molecule in the continuum, at 55.34 mol/L.", "properties": "Charges, spins and Wiberg's bond orders are of ωB97M-V's orbitals in SMD, in intrinsic atomic orbitals that are built on the free atoms' Hartree–Fock orbitals. The frontier levels are that calculation's too, where the lowest empty one is often a diffuse state, and the dipole is about the centre of mass.", "tests": "Of 464 species that were searched again with twice the starts, 13 came out over 14 kJ/mol lower with outer waters, which is 2.5 powers of ten in a constant, and 13 as much higher. The largest fall was 25 kJ/mol. Of 925 searches of outer waters on ions that had several, 1 ended over 25 kJ/mol above their middle one, or the lower of two. Such a stray is left out, but wouldn't be noticed in a complex with a ligand, which nearly always has only one. In 189 reactions with no outer waters, ωB97M-V/def2-QZVPPD was 2.9 kJ/mol from the main method on average (4.2% of their free energies' mean size). In 189 reactions with no outer waters, ωB97M-V by Psi4 was 0.9 kJ/mol from the main method on average (1.3% of their free energies' mean size).", "runs": "The runs below include those on rival forms, whose warnings needn't apply to the forms that are used."}, "results": [{"model": "with 12 outer waters", "equation": "[TaO(OH)₃(H₂O)₂] + C₉H₇NO ⇌ [Ta(C₉H₆NO)(OH)₄] + 2 H₂O", "known_error": "We found too few measured constants of this sort to check it. As a rough guide, this is the check of our binding constants. Against 553 binding constants that were measured, or follow from measured constants, ωB97M-V's values with 12 outer waters were 2.5 powers of ten off on average (50% of their mean size), with a mean error of +1.8.", "scatter": "Independent searches of one solute's outer waters scatter by about 6 kJ/mol, which here is a standard deviation of about 1.4 in the value.", "log₁₀ K of exchange": {"ωB97M-V": 8.6, "PBE0-D3(BJ)": 9.8, "r²SCAN-D4": 8.9}, "agreement": "The 3 methods agree in sign, and span 1.2, or 14% of ωB97M-V's value. They share the structures and the model of the water, whose errors aren't in that spread."}, {"model": "with no outer waters", "equation": "[TaO(OH)₃(H₂O)₂] + C₉H₇NO ⇌ [Ta(C₉H₆NO)(OH)₄] + 2 H₂O", "known_error": "We found too few measured constants of this sort to check it. As a rough guide, this is the check of our binding constants. Against 553 binding constants that were measured, or follow from measured constants, ωB97M-V's values with no outer waters were 9.3 powers of ten off on average (185% of their mean size), with a mean error of +9.3.", "log₁₀ K of exchange": {"ωB97M-V": 8.7, "PBE0-D3(BJ)": 9.2, "r²SCAN-D4": 8.8, "LC-ωPBE-D3(BJ)": 10.3}, "agreement": "The 4 methods agree in sign, and span 1.6, or 18% of ωB97M-V's value. They share the structures and the model of the water, whose errors aren't in that spread.", "in_another_continuum": {"ωB97M-V in C-PCM": 11.9}}], "free_energy's_parts_kJ_per_mol": {"ωB97M-V energy in a vacuum": -149.0, "ωB97M-V SMD solvation": 111.5, "B3LYP-D4 nuclear motion, with spin and symmetry": -12.3, "total with no outer waters": -49.8, "ωB97M-V change to the model with outer waters": 0.9, "total with 12 outer waters": -48.9}, "second_search": {"about": "The species were searched again, with twice the starts and other random numbers, and their outer waters once more. The record's other values are the first search's.", "equation": "[Ta(OH)₅(H₂O)] + C₉H₇NO ⇌ [Ta(C₉H₆NO)(OH)₄] + 2 H₂O", "ωB97M-V's log₁₀ K of exchange": {"with 12 outer waters": 8.9, "with no outer waters": 7.4}, "ωB97M-V_free_energy_above_the_first_search's_form_with_no_outer_waters_kJ_per_mol": {"[TaO(OH)₃(H₂O)₂]": -7.8, "C₉H₇NO": 0.0, "[Ta(C₉H₆NO)(OH)₄]": -0.2}}, "species": [{"species": "[TaO(OH)₃(H₂O)₂]", "spin": "singlet", "coordination_number": 6, "shape": "distorted octahedral", "opposite_each_other": ["H₂O and O", "H₂O and OH", "OH and OH"], "bonds_to_the_centre": [{"donor": "O", "B3LYP-D4_lengths_Å": [1.771], "ωB97M-V_bond_orders": [1.7]}, {"donor": "OH", "B3LYP-D4_lengths_Å": [1.96, 1.98, 1.981], "ωB97M-V_bond_orders": [0.83, 0.78, 0.77]}, {"donor": "H₂O", "B3LYP-D4_lengths_Å": [2.268, 2.445], "ωB97M-V_bond_orders": [0.3, 0.19]}], "ωB97M-V_charges_e": {"Ta": 1.89, "OH, on average": -0.46, "H₂O, on average": 0.16, "O": -0.81}, "most_positive_proton": {"on": "O", "ωB97M-V_charge_e": 0.441, "B3LYP-D4_bond_length_Å": 0.971}, "ωB97M-V_levels_eV": {"highest filled": -10.552, "lowest empty": 0.612}, "ωB97M-V_dipole_D": 18.75, "ωB97M-V_SMD_solvation_energy_kJ_per_mol": -246.6, "B3LYP-D4_zero_point_energy_kJ_per_mol": 237.2, "symmetry_number": 1, "searched": {"relaxations by the learned potential": 264, "constitutions ranked by DFT": 14, "forms that DFT began to relax": 7}, "other_forms": [{"form": "[Ta(OH)₅(H₂O)]", "spin": "singlet", "shape": "octahedral", "donors": {"OH": 5, "H₂O": 1}, "free_energy_above_it_with_no_outer_waters_kJ_per_mol": {"ωB97M-V": -6.3, "PBE0-D3(BJ)": -4.6, "r²SCAN-D4": -7.1, "LC-ωPBE-D3(BJ)": -8.1}}, {"form": "[Ta(OH)₅]", "spin": "singlet", "shape": "trigonal bipyramidal", "donors": {"OH": 5}, "free_energy_above_it_with_no_outer_waters_kJ_per_mol": {"ωB97M-V": 4.1, "PBE0-D3(BJ)": -0.4, "r²SCAN-D4": 3.8, "LC-ωPBE-D3(BJ)": -0.5}}], "forms_compared_with_outer_waters": {"about": "Each is from its own search, and as DFT left it. Their free energies are by ωB97M-V and the learned potential's vibrations, and are unsure by about 10 kJ/mol. ", "forms": [{"form": "[TaO(OH)₃(H₂O)₂]", "spin": "singlet", "shape": "octahedral", "donors": {"OH": 3, "H₂O": 2, "O": 1}, "free_energy_kJ_per_mol": 0}, {"form": "[Ta(OH)₅(H₂O)]", "spin": "singlet", "shape": "octahedral", "donors": {"OH": 5, "H₂O": 1}, "free_energy_kJ_per_mol": 1}]}, "its_clusters_with_outer_waters": [{"hydrogen_bonds_given_to_the_outer_waters": 6, "hydrogen_bonds_taken_from_them": 4, "ωB97M-V_charge_on_them_e": 0.1, "B3LYP-D4_bonds_to_the_centre_Å": {"O": [1.796], "OH": [1.96, 1.962, 2.007], "H₂O": [2.196, 2.381]}, "ωB97M-V_chemical_potential_less_that_with_no_outer_waters_kJ_per_mol": -24.8}, {"hydrogen_bonds_given_to_the_outer_waters": 7, "hydrogen_bonds_taken_from_them": 6, "ωB97M-V_charge_on_them_e": 0.1, "B3LYP-D4_bonds_to_the_centre_Å": {"O": [1.787], "OH": [1.928, 1.988, 2.009], "H₂O": [2.242, 2.423]}, "ωB97M-V_chemical_potential_less_that_with_no_outer_waters_kJ_per_mol": -14.5}]}, {"species": "C₉H₇NO", "spin": "singlet", "the_ligands'_movable_protons_are_on": {"phenolic O": 1}, "most_positive_proton": {"on": "O", "ωB97M-V_charge_e": 0.407, "B3LYP-D4_bond_length_Å": 0.98}, "ωB97M-V_most_negative_donor's_charge_e": -0.56, "ωB97M-V_levels_eV": {"highest filled": -8.234, "lowest empty": 0.318}, "ωB97M-V_dipole_D": 4.21, "ωB97M-V_SMD_solvation_energy_kJ_per_mol": -22.0, "B3LYP-D4_zero_point_energy_kJ_per_mol": 367.7, "symmetry_number": 1, "searched": {"relaxations by the learned potential": 132, "constitutions ranked by DFT": 2, "forms that DFT began to relax": 4}, "its_clusters_with_outer_waters": [{"hydrogen_bonds_given_to_the_outer_waters": 1, "hydrogen_bonds_taken_from_them": 3, "ωB97M-V_charge_on_them_e": -0.1, "ωB97M-V_chemical_potential_less_that_with_no_outer_waters_kJ_per_mol": 27.9}, {"hydrogen_bonds_given_to_the_outer_waters": 1, "hydrogen_bonds_taken_from_them": 4, "ωB97M-V_charge_on_them_e": -0.1, "ωB97M-V_chemical_potential_less_that_with_no_outer_waters_kJ_per_mol": 25.1}, {"hydrogen_bonds_given_to_the_outer_waters": 1, "hydrogen_bonds_taken_from_them": 3, "ωB97M-V_charge_on_them_e": -0.1, "ωB97M-V_chemical_potential_less_that_with_no_outer_waters_kJ_per_mol": 20.0}]}, {"species": "[Ta(C₉H₆NO)(OH)₄]", "spin": "singlet", "coordination_number": 6, "shape": "distorted octahedral", "opposite_each_other": ["OH and OH", "OH and phenolic O of C₉H₆NO", "OH and ring N of C₉H₆NO"], "bonds_to_the_centre": [{"donor": "phenolic O of C₉H₆NO", "B3LYP-D4_lengths_Å": [2.035], "ωB97M-V_bond_orders": [0.63]}, {"donor": "ring N of C₉H₆NO", "B3LYP-D4_lengths_Å": [2.339], "ωB97M-V_bond_orders": [0.33]}, {"donor": "OH", "B3LYP-D4_lengths_Å": [1.934, 1.947, 1.952, 1.973], "ωB97M-V_bond_orders": [0.91, 0.88, 0.86, 0.81]}], "ωB97M-V_charges_e": {"Ta": 1.97, "C₉H₆NO": -0.32, "OH, on average": -0.41}, "most_positive_proton": {"on": "O", "ωB97M-V_charge_e": 0.419, "B3LYP-D4_bond_length_Å": 0.969}, "ωB97M-V_levels_eV": {"highest filled": -8.253, "lowest empty": -0.106}, "ωB97M-V_dipole_D": 9.91, "ωB97M-V_SMD_solvation_energy_kJ_per_mol": -95.5, "B3LYP-D4_zero_point_energy_kJ_per_mol": 474.9, "symmetry_number": 1, "searched": {"relaxations by the learned potential": 176, "constitutions ranked by DFT": 31, "forms that DFT began to relax": 9}, "other_forms": [{"form": "[Ta(C₉H₇NO)(OH)₅]", "spin": "singlet", "shape": "octahedral", "donors": {"phenolic O of C₉H₇NO": 1, "OH": 5}, "the_ligands'_movable_protons_are_on": {"ring N": 1}, "free_energy_above_it_with_no_outer_waters_kJ_per_mol": {"ωB97M-V": 28.9, "PBE0-D3(BJ)": 27.0, "r²SCAN-D4": 21.4, "LC-ωPBE-D3(BJ)": 29.0}}, {"form": "[TaO(C₉H₆NO)(OH)₂]", "spin": "singlet", "shape": "square pyramidal", "donors": {"phenolic O of C₉H₆NO": 1, "ring N of C₉H₆NO": 1, "O": 1, "OH": 2}, "free_energy_above_it_with_no_outer_waters_kJ_per_mol": {"ωB97M-V": 22.2, "PBE0-D3(BJ)": 14.6, "r²SCAN-D4": 23.5, "LC-ωPBE-D3(BJ)": 20.9}}], "B3LYP-D4_harmonic_wavenumbers_cm⁻¹": "48 65 82 109 155 160 164 183 185 198 220 223 237 257 280 308 323 357 396 421 428 463 485 496 506 532 565 568 573 612 632 639 658 675 738 772 779 812 818 869 925 927 987 1016 1031 1056 1075 1121 1143 1179 1244 1251 1299 1366 1405 1443 1448 1501 1543 1633 1640 1665 3187 3197 3201 3207 3212 3223 3805 3814 3833 3835", "B3LYP-D4_atoms_Å": "Ta 0.000 0.000 0.000; O -1.748 -0.468 -0.933; C -2.593 -1.405 -0.492; C -3.779 -1.759 -1.114; C -4.598 -2.768 -0.545; C -4.249 -3.421 0.623; C -3.038 -3.080 1.283; C -2.569 -3.672 2.485; C -1.371 -3.255 3.031; C -0.625 -2.243 2.388; N -1.038 -1.671 1.265; C -2.218 -2.070 0.712; H -4.077 -1.257 -2.037; H -5.529 -3.031 -1.053; H -4.889 -4.196 1.050; H -3.163 -4.454 2.965; H -0.986 -3.692 3.954; H 0.325 -1.895 2.799; O 1.443 -0.048 1.344; O 0.480 1.352 -1.298; O -0.867 1.236 1.229; O 0.898 -1.498 -0.871; H 2.128 -0.727 1.265; H 0.865 1.169 -2.168; H -0.843 1.296 2.194; H 1.476 -2.191 -0.522", "its_clusters_with_outer_waters": [{"hydrogen_bonds_given_to_the_outer_waters": 4, "hydrogen_bonds_taken_from_them": 4, "ωB97M-V_charge_on_them_e": 0.03, "B3LYP-D4_bonds_to_the_centre_Å": {"phenolic O of C₉H₆NO": [2.054], "ring N of C₉H₆NO": [2.35], "OH": [1.89, 1.919, 1.973, 2.021]}, "ωB97M-V_chemical_potential_less_that_with_no_outer_waters_kJ_per_mol": -12.5}], "the_first_cluster's_B3LYP-D4_atoms_Å": "Ta 0.000 0.000 0.000; O -1.756 -0.113 -1.059; C -2.714 -1.010 -0.785; C -3.896 -1.136 -1.497; C -4.836 -2.134 -1.132; C -4.610 -2.999 -0.079; C -3.404 -2.898 0.667; C -3.051 -3.736 1.757; C -1.840 -3.555 2.395; C -0.966 -2.537 1.953; N -1.272 -1.735 0.945; C -2.464 -1.897 0.304; H -4.096 -0.466 -2.335; H -5.761 -2.213 -1.707; H -5.340 -3.765 0.191; H -3.743 -4.520 2.076; H -1.540 -4.186 3.232; H -0.001 -2.378 2.435; O 1.460 -0.584 1.192; O 0.715 1.410 -1.035; O -0.744 1.037 1.433; O 0.604 -1.539 -1.162; H 1.980 -1.378 0.940; H 1.254 1.480 -1.885; H -1.043 0.792 2.346; H 1.246 -2.159 -0.744; O 1.122 -5.172 0.912; H 0.743 -4.997 1.787; H 0.339 -5.237 0.307; O -0.070 2.370 -4.746; H -0.652 1.621 -4.448; H -0.018 2.283 -5.709; O 1.315 -0.436 3.904; H 1.555 -1.311 4.244; H 1.399 -0.511 2.918; O -1.316 0.268 3.965; H -1.874 -0.525 3.950; H -0.389 -0.070 4.060; O -0.203 -2.006 -4.835; H -0.424 -2.453 -5.666; H -0.519 -2.598 -4.109; O -0.999 -3.211 -2.505; H -0.444 -2.564 -1.982; H -1.906 -2.876 -2.431; O 2.078 -1.238 -3.412; H 1.528 -1.273 -2.586; H 1.448 -1.534 -4.102; O 3.783 -3.142 -2.310; H 3.205 -2.513 -2.807; H 3.660 -3.997 -2.750; O 2.552 -2.956 0.173; H 2.088 -3.794 0.420; H 3.055 -3.131 -0.657; O 2.080 1.530 -3.265; H 1.385 1.855 -3.888; H 2.152 0.562 -3.441; O -1.562 0.273 -3.874; H -1.112 -0.525 -4.229; H -1.579 0.157 -2.901; O -1.007 -5.358 -0.786; H -1.008 -4.614 -1.437; H -0.960 -6.163 -1.324"}], "run_times": ["a search by a learned potential (OrbMol-v2, with a cheap continuum), with single points by B3LYP-D4 in C-PCM water in PySCF, 3 runs (3 to 18 atoms): 18 to 167 s each on 8 vCPUs (AMD EPYC, Intel Xeon).", "relaxation of the likeliest forms by B3LYP-D4 in C-PCM water, in PySCF, 4 runs (14 to 18 atoms): 138 to 478 s each on 8 vCPUs (AMD EPYC).", "a search by a learned potential (OrbMol-v2, with a cheap continuum), with single points and forces by B3LYP-D4 in C-PCM water in PySCF, 2 runs (20 to 32 atoms): 181 to 2,281 s each on 8 vCPUs (AMD EPYC).", "relaxation of the likeliest forms by B3LYP-D4 in C-PCM water, in PySCF, 2 runs (3 to 11 atoms): 17 to 43 s each on 4 vCPUs (AMD EPYC, Intel Xeon).", "vibrations by B3LYP-D4 in C-PCM water, in PySCF, 3 runs (3 to 11 atoms): 5 to 361 s each on 4 vCPUs (AMD EPYC, Intel Xeon).", "def2-TZVPD single points in PySCF, in four functionals in SMD water, and in ωB97M-V also in C-PCM and a vacuum, 14 runs (3 to 18 atoms): 11 to 536 s each on 4 vCPUs (AMD EPYC, Intel Xeon).", "vibrations by B3LYP-D4 in C-PCM water, in PySCF, 11 runs (14 to 29 atoms): 143 to 1,801 s each on 16 vCPUs (AMD EPYC, Intel Xeon).", "a search for forms with more bound waters by a learned potential (OrbMol-v2, with a cheap continuum), with single points by B3LYP-D4 in C-PCM water in PySCF, 4 runs (17 to 29 atoms): 41 to 127 s each on 8 vCPUs (AMD EPYC).", "a search of outer waters by a learned potential (OrbMol-v2, with a cheap continuum), 11 runs (50 to 62 atoms): 566 to 1,716 s each on 32 vCPUs (AMD EPYC, Intel Xeon).", "relaxation with outer waters by B3LYP-D4 in C-PCM water, in PySCF, 14 runs (50 to 54 atoms): 409 to 1,314 s each on 16 vCPUs (AMD EPYC, Intel Xeon).", "a search of outer waters by a learned potential (OrbMol-v2, with a cheap continuum), with a closed-shell stand-in for the centre, 7 runs (50 to 62 atoms): 758 to 2,405 s each on 32 vCPUs (AMD EPYC, Intel Xeon).", "def2-TZVPD single points in PySCF, in three functionals in SMD water, 5 runs (50 atoms): 920 to 1,145 s each on 16 vCPUs (AMD EPYC).", "vibrations with outer waters by B3LYP-D4 in C-PCM water, in PySCF, 22 runs (50 to 62 atoms): 1,331 to 3,337 s each on 32 vCPUs (AMD EPYC, Intel Xeon).", "def2-TZVPD single points in PySCF, in three functionals in SMD water, 6 runs (54 to 62 atoms): 693 to 1,864 s each on 32 vCPUs (AMD EPYC, Intel Xeon).", "relaxation of the likeliest forms by B3LYP-D4 in C-PCM water, in PySCF, 2 runs (29 atoms): 858 to 1,096 s each on 16 vCPUs (AMD EPYC).", "def2-TZVPD single points in PySCF, in four functionals in SMD water, and in ωB97M-V also in C-PCM and a vacuum, 8 runs (23 to 29 atoms): 670 to 1,643 s each on 8 vCPUs (AMD EPYC, Intel Xeon).", "relaxation with outer waters by B3LYP-D4 in C-PCM water, in PySCF, 4 runs (62 atoms): 773 to 1,323 s each on 32 vCPUs (AMD EPYC).", "a search by a learned potential (OrbMol-v2, with a cheap continuum), with single points and forces by B3LYP-D4 in C-PCM water in PySCF, 3 runs (17 to 32 atoms): 163 to 2,006 s each on 16 vCPUs (AMD EPYC)."]}